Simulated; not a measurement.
{"molecule": "LaMe3", "what": "How trimethyllanthanum ionises, takes up an electron and breaks into ions, in the gas", "formula": "C3H9La", "ligands": {"Me": "methyl"}, "about": "Each species is calculated as one molecule in vacuum, in its lowest form found. Molecules are chosen to fill series, and some have never been made.", "series": ["The ions of MMe3, in the gas", "The ions of LaX3, in the gas", "The ions of LaMeₙ, in the gas", "The ions of LaMe₃₋ₙClₙ, in the gas", "The ions of LaMe₃₋ₙ(OH)ₙ, in the gas", "Ions by the loss of Me from MMe3, in the gas", "Ions by the loss of X from LaX3, in the gas", "Ions by the loss of Me from LaMeₙ, in the gas"], "method": {"program": "PySCF 2.15.1, with density fitting. Our own code converges most of its orbitals, by direct minimisation, moves the atoms, and does some of its sums in a faster order.", "structures": "Relaxed in ωB97X-D3(BJ) and def2-TZVP (def2-SVP on C and H past 12 atoms), with core potentials beyond Kr, and with diffuse s and p functions for an anion. Differences of its forces gave the harmonic vibrations. Hirshfeld's charges and spins rest on spherical, spin-restricted Hartree–Fock atoms in their ground configurations, with fractional fillings.", "search": "A neutral's shapes, conformers and spins were searched with the learned potential OrbMol-v2, and then with DFT. Each ion was relaxed in its likely spins, first in def2-SVP, from the neutral's structure, from forms that the potential proposed and, with up to 8 atoms, from stretched and bent ones. It's the lowest form that any start reached, even if its bonds changed. Other isomers weren't searched for, and may lie lower.", "energies": "Differences of single points on those structures, with all electrons and scalar relativity (X2C), in x2c-TZVPPall with diffuse s, p and d functions (on H, x2c-TZVPall with a diffuse s). Each electronic state is the lowest found in ωB97X-D3(BJ), and the other methods start from it. Open shells are unrestricted, and so is a singlet where that was found to lower it. The main method is ωB97M-V, whose VV10 term is added after convergence, and B2GP-PLYP is a double hybrid. Each species has the spin that is lowest in ωB97M-V, unless all three other functionals put another lower. PBE0, and r²SCAN more so, tend to spread a hole or an extra electron too widely, which makes such ions too stable. An anion counts only if it holds its electron, in ωB97M-V and at its own structure, since the energy of one that doesn't depends on the basis.", "CCSD(T)": "On BHandHLYP's determinant of the same state, in x2c-QZVPPall with diffuse s to f functions (on H, x2c-TZVPPall with diffuse s and p). The empty orbitals are cut to the natural ones with fillings over about 10⁻⁴, and MP2 adds the rest. The valence is correlated, with the outer core of groups 1 to 12 and the filled d shell of groups 13 and 14. It isn't extrapolated to a complete basis.", "shared_terms": "Every method's value includes the same spin–orbit shift, from two-component X2C with Boettger's screening, in a split-valence basis, with 30% exact and 70% non-collinear Slater exchange, whose spin part is scaled where a transition metal's spin would otherwise change. In tests that scaling itself lowered a state by up to 0.14 eV (2% of an ionisation energy), and which states had it isn't recorded. The shift can also miss much of a degenerate level's lowering, which matters most in small radicals of heavy metals. Adiabatic values and thresholds are for 0 K, with the same unscaled zero-point energies. Vertical ones have none. An affinity is positive where the anion lies below the neutral.", "neutrals_whose_search_was_refined_in_PBE0-D3(BJ)_in_dft": ["LaMe3", "LaMe2", "CH3"]}, "checks_against_measurements": ["On 24 measured vertical ionisation energies of transition metals' compounds (d⁰ and d¹⁰ halides and oxides, metallocenes and two carbonyls), ωB97M-V is off by a mean of 0.22 eV (2.3%), which passes the limit of 5% that was set beforehand, as do its trends. It had no case like this one, so this counts as unchecked.", "On 23 measured adiabatic ionisation energies of transition metals' compounds (small oxides, carbonyls, Cp compounds and three monofluorides), ωB97M-V is off by a mean of 0.22 eV (2.9%), which passes the limit of 5% that was set beforehand, as do its trends. It had no case like this one, so this counts as unchecked.", "On 36 measured adiabatic electron affinities of transition metals' compounds (mostly oxides and carbonyls, with only two halides), ωB97M-V is off by a mean of 0.20 eV (9.8%), which passes the limit of 12% that was set beforehand, as do its trends. It had no case like this one, so this counts as unchecked.", "On 14 measured vertical detachment energies (two thirds of them of metal halides' closed-shell anions), ωB97M-V is off by a mean of 0.13 eV (2.7%), but that is too few to judge. It gave no value for 1 more. Its mean signed error is -2.0%, and its largest is 0.22 eV. Its differences between related molecules are 17% off, and 5 of the 5 that are clearly not zero have the right sign. The other methods' mean errors are PBE0-D3(BJ) 11.1% on 14, r²SCAN-D4 15.0% on 14, B2GP-PLYP-D3(BJ) 5.4% on 14, CCSD(T) 1.2% on 14.", "On 16 measured thresholds of dissociative ionisation (of halomethanes, three hydrides and three carbonyls), ωB97M-V is off by a mean of 0.25 eV (2.1%), which passes the limit of 3% that was set beforehand, as do its trends. It had no case like this one, so this counts as unchecked.", "Vertical affinities and the other thresholds have no check of their own."], "check_of_the_search": "120 of these molecules, of up to 25 atoms, were drawn at random and calculated again from other starts, with twice the search. Of 63 main-group ones, 59 kept their ionisation energies and adiabatic affinity within 0.05 eV (about 0.5% of an ionisation energy), and in 1 a value changed by over 0.2 eV or only one search found the ion. Of 57 with a transition metal, 54 kept their ionisation energies and adiabatic affinity within 0.05 eV (about 0.5% of an ionisation energy), and in none a value changed by over 0.2 eV or only one search found the ion.", "check_in_a_second_code": "Psi4 1.11 repeated ωB97M-V's single points for 56 small molecules drawn at random, from its own first guess and with no search for the electronic state. Of 99 adiabatic ionisation energies and affinities, 88 agree within 0.02 eV (about 0.2% of an ionisation energy, or 1% of an affinity), and 9 differ by over 0.1 eV. In 8 of those Psi4's total energies are the higher, as they would be if it stopped in a higher state. The median difference is 0.3 meV. ", "ionisation": {"vertical_ionisation_energy": {"eV": {"ωB97M-V": 8.21, "PBE0-D3(BJ)": 7.85, "r²SCAN-D4": 7.61, "B2GP-PLYP-D3(BJ)": 8.1, "CCSD(T)": 8.17}, "agreement": "They agree on its sign, and span 0.60 eV (7% of ωB97M-V's).", "of_which_eV": {"spin–orbit": -0.02}}, "adiabatic_ionisation_energy": {"eV": {"ωB97M-V": 7.32, "PBE0-D3(BJ)": 7.22, "r²SCAN-D4": 7.09, "B2GP-PLYP-D3(BJ)": 7.23, "CCSD(T)": 7.3}, "agreement": "They agree on its sign, and span 0.23 eV (3% of ωB97M-V's).", "of_which_eV": {"zero-point": 0.0, "spin–orbit": 0.01}}, "the_ion's_relaxation_from_the_neutral's_structure_in_ωB97M-V_eV": -0.92, "the_orbital_that_is_emptied_in_ωB97M-V": {"percent_on": {"C 2p": 70, "La 5d": 14, "C 2s": 5}, "rms_radius_Å": 1.6, "without_that_electron_it_is_a": "doublet"}}, "attachment": {"vertical_electron_affinity": {"eV": {"ωB97M-V": 0.53, "PBE0-D3(BJ)": 0.67, "r²SCAN-D4": 0.66, "B2GP-PLYP-D3(BJ)": 0.64, "CCSD(T)": 0.7}, "agreement": "They agree on its sign, and span 0.17 eV (32% of ωB97M-V's).", "of_which_eV": {"spin–orbit": 0.0}}, "adiabatic_electron_affinity": {"eV": {"ωB97M-V": 0.58, "PBE0-D3(BJ)": 0.69, "r²SCAN-D4": 0.7, "B2GP-PLYP-D3(BJ)": 0.69, "CCSD(T)": 0.75}, "agreement": "They agree on its sign, and span 0.17 eV (29% of ωB97M-V's).", "of_which_eV": {"zero-point": 0.04, "spin–orbit": -0.02}}, "anion's_vertical_detachment_energy": {"eV": {"ωB97M-V": 0.64, "PBE0-D3(BJ)": 0.77, "r²SCAN-D4": 0.76, "B2GP-PLYP-D3(BJ)": 0.74, "CCSD(T)": 0.81}, "agreement": "They agree on its sign, and span 0.17 eV (27% of ωB97M-V's).", "of_which_eV": {"spin–orbit": 0.0}}, "the_ion's_relaxation_from_the_neutral's_structure_in_ωB97M-V_eV": -0.03, "the_extra_electron's_orbital_in_the_relaxed_anion_in_ωB97M-V": {"percent_on": {"La 6s": 42, "La 5d": 26, "beyond the free atoms' filled and partly filled shells": 28}, "rms_radius_Å": 3.1, "without_that_electron_it_is_a": "singlet"}}, "breaking": {"a_threshold_is": "The least energy that an electron has to bring, for two parts at rest in their lowest forms. An ion can appear later than that, since no barrier or rate of breaking is calculated, and attachment happens only at the molecule's resonances, which aren't calculated either. A negative threshold means that the step gives out energy. To break a bond into neutrals or an ion pair, an electron usually has to excite the molecule first, which can take several eV more than the energy given. Only the breaks that are listed were calculated, and another, such as one within a ligand or the loss of H2 or HX, may need less.", "breaks": [{"parts": [{"species": "LaMe2", "name": "dimethyllanthanum", "spins": {"LaMe2": "doublet", "LaMe2⁺": "singlet", "LaMe2⁻": "singlet"}, "in_ωB97M-V_eV": {"adiabatic ionisation energy": 5.11, "adiabatic electron affinity": 0.81}}, {"species": "CH3", "name": "methyl radical", "spins": {"CH3": "doublet", "CH3⁺": "singlet", "CH3⁻": "singlet"}, "in_ωB97M-V_eV": {"adiabatic ionisation energy": 9.74, "adiabatic electron affinity": 0.05}}], "thresholds": [{"bond dissociation energy at 0 K": "LaMe3 → LaMe2 + CH3", "eV": {"ωB97M-V": 2.82, "PBE0-D3(BJ)": 2.64, "r²SCAN-D4": 2.5, "B2GP-PLYP-D3(BJ)": 2.64, "CCSD(T)": 2.7}, "agreement": "They agree on its sign, and span 0.32 eV (11% of ωB97M-V's).", "of_which_eV": {"zero-point": -0.06, "spin–orbit": 0.03}}, {"dissociative ionisation": "e⁻ + LaMe3 → LaMe2⁺ + CH3 + 2 e⁻", "eV": {"ωB97M-V": 7.93, "PBE0-D3(BJ)": 7.85, "r²SCAN-D4": 7.7, "B2GP-PLYP-D3(BJ)": 7.87, "CCSD(T)": 7.91}, "agreement": "They agree on its sign, and span 0.23 eV (3% of ωB97M-V's).", "of_which_eV": {"zero-point": -0.05, "spin–orbit": 0.03}, "dissociation_energy_of_LaMe3⁺_into_these_in_ωB97M-V_eV": 0.61}, {"dissociative ionisation": "e⁻ + LaMe3 → LaMe2 + CH3⁺ + 2 e⁻", "eV": {"ωB97M-V": 12.55, "PBE0-D3(BJ)": 12.63, "r²SCAN-D4": 12.65, "B2GP-PLYP-D3(BJ)": 12.41, "CCSD(T)": 12.51}, "agreement": "They agree on its sign, and span 0.24 eV (2% of ωB97M-V's).", "of_which_eV": {"zero-point": -0.01, "spin–orbit": 0.03}, "dissociation_energy_of_LaMe3⁺_into_these_in_ωB97M-V_eV": 5.24}, {"dissociative attachment": "e⁻ + LaMe3 → LaMe2⁻ + CH3", "eV": {"ωB97M-V": 2.01, "PBE0-D3(BJ)": 1.93, "r²SCAN-D4": 1.91, "B2GP-PLYP-D3(BJ)": 1.83, "CCSD(T)": 1.69}, "agreement": "They agree on its sign, and span 0.32 eV (16% of ωB97M-V's).", "of_which_eV": {"zero-point": -0.09, "spin–orbit": 0.01}, "dissociation_energy_of_LaMe3⁻_into_these_in_ωB97M-V_eV": 2.59}, {"dissociative attachment": "e⁻ + LaMe3 → LaMe2 + CH3⁻", "eV": {"ωB97M-V": 2.77, "PBE0-D3(BJ)": 2.72, "r²SCAN-D4": 2.63, "B2GP-PLYP-D3(BJ)": 2.68, "CCSD(T)": 2.65}, "agreement": "They agree on its sign, and span 0.14 eV (5% of ωB97M-V's).", "of_which_eV": {"zero-point": -0.09, "spin–orbit": 0.03}, "dissociation_energy_of_LaMe3⁻_into_these_in_ωB97M-V_eV": 3.35}, {"ion pair": "e⁻ + LaMe3 → LaMe2⁺ + CH3⁻ + e⁻", "eV": {"ωB97M-V": 7.87, "PBE0-D3(BJ)": 7.92, "r²SCAN-D4": 7.83, "B2GP-PLYP-D3(BJ)": 7.92, "CCSD(T)": 7.86}, "agreement": "They agree on its sign, and span 0.09 eV (1% of ωB97M-V's).", "of_which_eV": {"zero-point": -0.08, "spin–orbit": 0.03}}]}], "notes": ["In ωB97M-V the lowest dissociative ionisation here is e⁻ + LaMe3 → LaMe2⁺ + CH3 + 2 e⁻, at 7.93 eV. It's the lowest in the other methods too.", "In ωB97M-V the lowest dissociative attachment here is e⁻ + LaMe3 → LaMe2⁻ + CH3, at 2.01 eV. It's the lowest in the other methods too."]}, "structures": [{"species": "LaMe3", "spin": "singlet", "in_ωB97X-D3(BJ)": {"parts": [{"part": "La", "count": 1, "Hirshfeld_charge_e": 0.97}, {"part": "Me", "count": 3, "distances_Å": {"La–C": 2.49}, "Hirshfeld_charge_e": -0.32}], "angles_degrees": {"C–La–C": [108, 109]}, "zero_point_energy_eV": 2.678, "atoms_Å": "La 0.000 0.000 0.000; C 1.704 0.581 -1.721; H 1.471 1.544 -2.216; H 2.712 0.693 -1.275; H 1.808 -0.167 -2.534; C -1.710 1.810 0.059; H -1.485 2.605 -0.679; H -1.748 2.304 1.050; H -2.744 1.472 -0.157; C 1.126 -0.097 2.219; H 0.711 0.653 2.922; H 2.210 0.119 2.135; H 1.045 -1.077 2.731"}}, {"species": "LaMe3⁺", "spin": "doublet", "⟨S²⟩_in_ωB97M-V": 0.75, "starts_relaxed": {"by the learned potential": 16, "by DFT": 2}, "in_ωB97X-D3(BJ)": {"parts": [{"part": "La", "count": 1, "Hirshfeld_charge_e": 1.15, "Hirshfeld_spin": 0.13}, {"part": "Me", "count": 2, "distances_Å": {"La–C": 2.394}, "Hirshfeld_charge_e": -0.2, "Hirshfeld_spin": 0.0}, {"part": "Me", "count": 1, "distances_Å": {"La–C": 2.808}, "Hirshfeld_charge_e": 0.25, "Hirshfeld_spin": 0.86}], "angles_degrees": {"C–La–C": [90, 103]}, "zero_point_energy_eV": 2.673, "atoms_Å": "La 0.000 0.000 0.000; C 1.551 1.002 -1.524; H 1.134 1.430 -2.454; H 2.162 1.785 -1.038; H 2.260 0.204 -1.832; C -1.362 2.446 0.211; H -0.693 2.792 -0.589; H -1.005 2.474 1.250; H -2.440 2.395 0.019; C 1.016 0.397 2.131; H 0.335 0.520 2.993; H 1.692 1.272 2.110; H 1.655 -0.483 2.355"}}, {"species": "LaMe3⁻", "spin": "doublet", "⟨S²⟩_in_ωB97M-V": 0.75, "starts_relaxed": {"by the learned potential": 16, "by DFT": 2}, "in_ωB97X-D3(BJ)": {"parts": [{"part": "La", "count": 1, "Hirshfeld_charge_e": 0.26, "Hirshfeld_spin": 0.92}, {"part": "Me", "count": 3, "distances_Å": {"La–C": 2.552}, "Hirshfeld_charge_e": -0.42, "Hirshfeld_spin": 0.03}], "angles_degrees": {"C–La–C": [108]}, "zero_point_energy_eV": 2.639, "atoms_Å": "La 0.000 0.000 0.000; C -1.292 -1.710 -1.385; H -2.058 -2.204 -0.749; H -0.658 -2.517 -1.806; H -1.836 -1.251 -2.237; C 2.469 -0.638 -0.095; H 2.647 -1.577 -0.660; H 3.108 0.142 -0.559; H 2.862 -0.804 0.930; C -0.256 2.269 -1.139; H -0.918 2.244 -2.029; H -0.705 2.996 -0.429; H 0.710 2.703 -1.470"}}], "run_times": ["ωB97X-D3(BJ) relaxations of a neutral species, with its vibrations, and its single points in four functionals and with spin–orbit coupling, and its ions at that structure, its Hartree–Fock orbitals and its dipole in small fields, in PySCF (13 atoms): 325 s on 8 vCPUs (AMD EPYC).", "CCSD(T) in a quadruple-zeta basis, in PySCF, 9 runs (9 to 13 atoms): 62 to 1,101 s each on 8 vCPUs (AMD EPYC, Intel Xeon).", "search over the ions' shapes, conformers and spins, with the learned potential OrbMol-v2, 3 runs (4 to 13 atoms): 24 to 28 s each on 4 vCPUs (AMD EPYC).", "ωB97X-D3(BJ) relaxations of a cation, with its vibrations, and its single points in four functionals and with spin–orbit coupling, in PySCF (13 atoms): 284 s on 8 vCPUs (Intel Xeon).", "ωB97X-D3(BJ) relaxations of an anion, with its vibrations, and its single points in four functionals and with spin–orbit coupling, in PySCF (13 atoms): 265 s on 8 vCPUs (AMD EPYC).", "ωB97X-D3(BJ) relaxations of a neutral species, with its vibrations, and its single points in four functionals and with spin–orbit coupling, and its ions at that structure, its Hartree–Fock orbitals and its dipole in small fields, in PySCF, 2 runs (4 to 9 atoms): 35 to 499 s each on 4 vCPUs (AMD EPYC).", "ωB97X-D3(BJ) relaxations of a cation, with its vibrations, and its single points in four functionals and with spin–orbit coupling, in PySCF, 2 runs (4 to 9 atoms): 17 to 359 s each on 4 vCPUs (AMD EPYC).", "ωB97X-D3(BJ) relaxations of an anion, with its vibrations, and its single points in four functionals and with spin–orbit coupling, in PySCF, 2 runs (4 to 9 atoms): 29 to 690 s each on 4 vCPUs (AMD EPYC).", "CCSD(T) in a quadruple-zeta basis, in PySCF, 3 runs (4 atoms): 9 to 14 s each on 4 vCPUs (AMD EPYC)."]}